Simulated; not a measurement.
{"formula": "AlPO4", "space_group": "P2_1", "property": "relaxed structure and formation energy", "method": {"name": "r²SCAN", "program": "dft", "known_error": "On oxides and halides in our tests, it missed measured formation enthalpies by 0.07 eV per atom and volumes by 1% on average. Its competing phases and elements may have used any of our builds. Put on one zero, their energies agreed within 0.13 meV per atom in nine of ten, but about one magnetic run in fifty ended in another state."}, "notes": ["A learned potential took the relaxation's first steps, and DFT finished it. No distortion of lower symmetry was looked for, except any that an order of spins or orbitals brings, so the crystal may be unstable against one.", "The hull is built from a list of measured and predicted phases of these elements, in the same method. Most of those were relaxed by a learned potential and then loosely by DFT, which in a few left the potential's cell as it was.", "A label such as O1 counts that element's sites, in the structure's order.", "The formation energy is relative to fcc Al, black P (measured enthalpies usually start from red P or else from white P, which lies higher) and O₂ molecules.", "A real form can lie above another if it is made at high pressure or temperature. DFT can also misrank two forms, as r²SCAN puts rutile above anatase, and hcp Co above bcc.", "The gap in r²SCAN is typically 20 to 30% too narrow, by our tests."], "values": {"formation_energy_eV_per_atom": -2.85, "energy_above_hull_meV_per_atom": 10, "cohesive_energy_eV_per_atom": 5.91, "band_gap_eV": 6.29, "gap_is_direct": true, "least_direct_gap_eV": 6.29, "density_g_per_cm3": 2.2, "volume_Å3_per_atom": 15.33, "magnetic_order": "none", "dimensions_of_bonding": 3, "is_polar": true, "nearest_neighbours_Å": {"P–O": 1.52, "Al–O": 1.72}, "neighbours": {"Al": "4 O (1 at 1.72 and 3 at 1.74 Å) [AlO₄ tetrahedron]", "P": "4 O (1 at 1.52 and 3 at 1.53 Å)", "O1": "1 P at 1.53 Å and 1 Al at 1.74 Å (P–O–Al 143°)", "O2": "1 P at 1.52 Å and 1 Al at 1.72 Å (P–O–Al 173°)", "O3": "1 P at 1.53 Å and 1 Al at 1.74 Å (P–O–Al 143°)", "O4": "1 P at 1.53 Å and 1 Al at 1.74 Å (P–O–Al 145°)"}, "lowest_mixture_of_other_formulas": [{"formula": "AlP3O9", "space_group": "P2_1/c", "share_of_atoms": 0.542, "formation_energy_eV_per_atom": -2.554, "structure_is_from": "the Materials Project"}, {"formula": "Al3O3(PO4)", "space_group": "R3m", "share_of_atoms": 0.458, "formation_energy_eV_per_atom": -3.046, "structure_is_by_analogy": true}], "energy_above_that_mixture_meV_per_atom": -71}, "measured": ["Measured at 473 K: a = 5.080 Å, b = 8.301 Å, c = 5.075 Å and β = 119.63° (Graetsch, Acta Crystallographica C, 2002; COD 2012413). That crystal was hot, and may have another form when cold. The relaxed one has no thermal expansion. The relaxed volume is 1.1% smaller. In the measured cell, the relaxed fractional coordinates put the farthest atom 0.74 Å from its measured place. One P atom's 4 nearest O in the measured crystal lie at a mean of 1.47 Å, and in the relaxed one the same atoms lie at a mean of 1.53 Å. One Al atom's 4 nearest O in the measured crystal lie at a mean of 1.67 Å, and in the relaxed one the same atoms lie at a mean of 1.74 Å. Either the calculation or the measurement may be at fault, since published coordinates are often much less sure than the cell.", "Measured on AlPO4 (phase not stated): density 2.57 g/cm³ (single crystal).", "Measured on AlPO4 (trigonal, P3121): density 2.56 g/cm³ (single crystal, 298 K).", "Measured on AlPO4 (phase not stated): density 2.56 g/cm³ (specific gravity).", "Measured on AlPO4 (phase not stated): formation enthalpy -1733.8 kJ/mol (single crystal, 298 K).", "Measured on AlPO4 (hexagonal, P3121): formation enthalpy -1733 kJ/mol (298 K).", "Measured on AlPO4 (P3221): formation enthalpy -1734 kJ/mol (298.15 K, HF solution calorimetry of Juza et al.).", "Measured on AlPO4 (phase not stated): optical gap 8.1 eV.", "Measured on AlPO4 (P3121): volume 12.89 Å³/atom (diffraction).", "Measured on AlPO4 (P3121): volume 12.86 Å³/atom (diffraction).", "Measured on AlPO4 (P3221): volume 12.88 Å³/atom (298 K, diffraction)."], "structure": {"cell": {"a": 4.982, "b": 8.299, "c": 5.09, "beta": 119.03}, "sites": [["Al", "2a", 0.0743, 0, 0.3319], ["P", "2a", 0.2536, 0.6258, 0.3234], ["O", "2a", 0.0687, 0.5162, 0.418], ["O", "2a", 0.1501, 0.7994, 0.308], ["O", "2a", 0.203, 0.5718, 1.0158], ["O", "2a", 0.4049, 0.1149, 0.4502]], "relaxed_in": "r²SCAN", "before_relaxation": {"source": "a calculated one from the Materials Project", "space_group": "P2_1", "cell": {"a": 4.982, "b": 8.271, "c": 5.061, "beta": 118.56}, "sites": [["Al", "2a", 0.0795, 0, 0.3454], ["P", "2a", 0.248, 0.6263, 0.3104], ["O", "2a", 0.0655, 0.5137, 0.404], ["O", "2a", 0.1491, 0.7996, 0.3092], ["O", "2a", 0.1912, 0.5788, 0.9973], ["O", "2a", 0.4125, 0.1121, 0.4706]]}}, "notes_on_the_results": {"notes": ["Through its 4 O, Al shares corners with 4 P. Through its 4 O, P shares corners with 4 Al.", "The crystal lies 10 meV per atom above another structure of this formula, a measured one (COD 9010367) in space group P3_121. That structure has a formation energy of −2.860 eV per atom and 12.9 Å³ per atom, and is listed with 18 atoms in its primitive cell. On its own mesh of k-points, that structure's gap is 6.5 eV in r²SCAN.", "The relaxed crystal is itself among the listed phases, one from the Materials Project, and the Materials Project or the COD lists a sample in its space group.", "No moments survive from a start with parallel spins.", "The band gap is direct, at Γ. The valence bands are as high at the zone-boundary point k = (0, 0, 0.5), to within 0.01 eV. Here k is in the reciprocal axes of the conventional cell."]}, "run_times": {"relaxation_and_ground_state": ["r²SCAN single point, 2 runs (12 atoms): 17 s (48 k-points, spin-polarised) and 25 s (216 k-points) on 4 vCPUs (AMD EPYC).", "r²SCAN relaxation (12 atoms, 48 k-points, 7 steps): 20 s on 4 vCPUs (AMD EPYC).", "r²SCAN single point with band energies (12 atoms, 48 k-points, bands at 125 k-points): 10 s on 16 vCPUs (AMD EPYC).", "r²SCAN single point with band energies (12 atoms, 48 k-points, bands at 21 k-points): 13 s on 4 vCPUs (AMD EPYC).", "Together these used 7.7 vCPU-minutes."]}}